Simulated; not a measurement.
{"formula": "CsNS2O4F2", "space_group": "P2_1/c", "property": "relaxed structure and formation energy", "method": {"name": "r²SCAN", "program": "dft", "known_error": "On oxides and halides in our tests, it missed measured formation enthalpies by 0.07 eV per atom and volumes by 1% on average. Its competing phases and elements may have used any of our builds. Put on one zero, their energies agreed within 0.13 meV per atom in nine of ten, but about one magnetic run in fifty ended in another state."}, "notes": ["A learned potential took the relaxation's first steps, and DFT finished it. No distortion of lower symmetry was looked for, except any that an order of spins or orbitals brings, so the crystal may be unstable against one.", "The hull is built from a list of measured and predicted phases of these elements, in the same method. Most of those were relaxed by a learned potential and then loosely by DFT, which in a few left the potential's cell as it was.", "A label such as S1 counts that element's sites, in the structure's order.", "Our list of phases has no other structure of this formula, so none was compared.", "The gap in r²SCAN is typically 20 to 30% too narrow, by our tests."], "structure": {"cell": {"a": 7.913, "b": 8.479, "c": 12.163, "beta": 120.49}, "sites": [["Cs", "4e", 0.2328, 0.2422, 0.0901], ["N", "4e", 0.3888, 0.7092, 0.4466], ["S", "4e", 0.2152, 0.6044, 0.3447], ["S", "4e", 0.3595, 0.6827, 0.041], ["O", "4e", 0.0943, 0.535, 0.3882], ["O", "4e", 0.1773, 0.5986, 0.9849], ["O", "4e", 0.2885, 0.5091, 0.2815], ["O", "4e", 0.4619, 0.1011, 0.3778], ["F", "4e", 0.0734, 0.7275, 0.24], ["F", "4e", 0.3409, 0.693, 0.6335]], "relaxed_in": "r²SCAN", "before_relaxation": {"source": "a calculated one from the Materials Project", "space_group": "P2_1/c", "cell": {"a": 8.116, "b": 8.699, "c": 12.399, "beta": 120.78}, "sites": [["Cs", "4e", 0.233, 0.2439, 0.0883], ["N", "4e", 0.3807, 0.7079, 0.4423], ["S", "4e", 0.2088, 0.6022, 0.3435], ["S", "4e", 0.3569, 0.6875, 0.0384], ["O", "4e", 0.0896, 0.5373, 0.387], ["O", "4e", 0.1797, 0.6025, 0.9859], ["O", "4e", 0.2805, 0.5068, 0.2824], ["O", "4e", 0.4647, 0.1109, 0.3808], ["F", "4e", 0.0677, 0.7235, 0.2364], ["F", "4e", 0.3392, 0.688, 0.6309]]}}, "values": {"formation_energy_eV_per_atom": -1.501, "energy_above_hull_meV_per_atom": 105, "cohesive_energy_eV_per_atom": 3.95, "band_gap_eV": 6.56, "gap_is_direct": false, "least_direct_gap_eV": 6.61, "density_g_per_cm3": 2.96, "volume_Å3_per_atom": 17.58, "magnetic_order": "none", "dimensions_of_bonding": 3, "is_polar": false, "nearest_neighbours_Å": {"S–O": 1.43, "N–S": 1.58, "S–F": 1.59, "Cs–O": 3.11}, "neighbours": {"Cs": "6 O at 3.11 to 3.25 Å, 1 N at 3.26 Å and 3 F (1 at 3.39, 1 at 3.49 and 1 at 3.76 Å) [2 more O at 3.78 to 3.83 Å]", "N": "2 S at 1.58 Å (121° apart) and 1 Cs at 3.26 Å", "S1 and S2": "2 O at 1.43 Å, 1 N at 1.58 Å and 1 F at 1.59 to 1.60 Å", "O1 and O2": "1 S at 1.43 Å and 2 Cs at 3.17 to 3.25 Å", "O3 and O4": "1 S at 1.43 Å and 1 Cs at 3.11 to 3.24 Å", "F1": "1 S at 1.59 Å and 1 Cs at 3.49 Å", "F2": "1 S at 1.60 Å and 2 Cs at 3.39 and 3.76 Å"}, "shortest_distances_of_other_pairs_Å": {"Cs–S": 3.99}, "lowest_mixture_of_other_formulas": [{"formula": "CsSO3F", "space_group": "P2_1/c", "share_of_atoms": 0.6, "formation_energy_eV_per_atom": -1.993, "structure_is_from": "the Materials Project"}, {"formula": "SO2F2", "space_group": "P4_12_12", "share_of_atoms": 0.25, "formation_energy_eV_per_atom": -1.636, "structure_is_from": "the Materials Project"}, {"formula": "N2", "space_group": "Pa-3", "share_of_atoms": 0.1, "formation_energy_eV_per_atom": -0.016, "structure_is_from": "the Materials Project"}, {"formula": "S", "share_of_atoms": 0.05}], "energy_above_that_mixture_meV_per_atom": 105}, "notes_on_the_results": {"notes": ["Through its 1 N, 2 O and 1 F, each S shares a corner with 1 S (S–N–S 121°). That count leaves out Cs.", "The formation energy is relative to bcc Cs, N₂ molecules, orthorhombic S₈, O₂ molecules and F₂ molecules.", "The relaxed crystal is itself among the listed phases, one from the Materials Project, and the Materials Project or the COD lists a sample in its space group.", "No moments survive from a start with parallel spins.", "The band gap is indirect, from a point near k = (0.5, 0.33, 0) to Γ. The least direct gap lies at Γ. Here k is in the reciprocal axes of the conventional cell."]}, "run_times": {"relaxation_and_ground_state": ["The learned potential PET-MAD, first guess at the structure, which DFT may not use (40 atoms): 15 s on 4 vCPUs (AMD EPYC).", "r²SCAN single point, 2 runs (40 atoms): 15 s (18 k-points, spin-polarised) and 18 s (60 k-points) on 16 vCPUs (AMD EPYC).", "r²SCAN relaxation (40 atoms, 18 k-points, 10 steps): 28 s on 16 vCPUs (AMD EPYC).", "r²SCAN single point with band energies, 2 runs (40 atoms, 18 k-points): 17 s (bands at 20 k-points) and 30 s (bands at 60 k-points) on 16 vCPUs (AMD EPYC).", "Together these used 30 vCPU-minutes."]}}